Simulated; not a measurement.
{"formula": "Mg2NiWO6", "space_group": "P2_1/c", "property": "refractive index and optical absorption", "method": {"name": "r²SCAN+U by independent particles, moved to HSE06's gap, without excitons, local fields, phonons or spin–orbit coupling", "program": "dft", "known_error": "We have no test on magnets, and in our tests on 54 other crystals with direct gaps over 1.2 eV, it missed the refractive index measured below the gap by 3% on average."}, "notes": ["In a magnet one shift for all transitions is crude, and those within an ion's own shell, which colour many such crystals, are missing. If p, d or f levels of W form a band edge, spin–orbit coupling mixes them, which can brighten a weak or forbidden transition, though not one that parity forbids.", "Spin–orbit coupling, which is left out, narrows the band gap by an estimated 0.09 eV, and may move the onsets by as much.", "The onsets share the error of HSE06's gap. In our tests on 44 magnetic insulators of 3d metals, HSE06 missed the measured gap, mostly an edge of absorption, by 0.7 eV on average, and was usually too wide.", "The remaining notes are on the crystal's structure and ground state.", "In our tests on oxides of divalent Mn or Ni, the gap in r²SCAN with a U was mostly too narrow, by up to 1.8 eV.", "r²SCAN+U can choose the wrong magnetic order, or give one to a crystal that really has none."], "values": {"refractive_index_at_long_wavelengths": 2.16, "electronic_permittivity": 4.66, "refractive_index_at_589_nm": 2.24, "refractive_index_at_589_nm_by_polarisation": {"at 6° from c": 2.2, "along b": 2.26, "nearly perpendicular to the bc plane": 2.27}, "birefringence_at_long_wavelengths": 0.061, "birefringence_at_589_nm": 0.073, "abbe_number": 19, "onset_of_direct_absorption_at_1_per_μm_eV": 4.03, "onset_above_band_gap_eV": 0.08, "onset_of_direct_absorption_at_10_per_μm_eV": 4.29, "direct_absorption_at_589_nm_per_μm": 0, "efficiency_of_an_ideal_solar_cell_0.5_μm_thick_by_direct_absorption_percent": 0.0}, "structure": {"cell": {"a": 5.094, "b": 5.28, "c": 9.07, "beta": 123.79}, "sites": [["Mg", "4e", 0.2284, 0.0543, 0.7364], ["Ni", "2a", 0, 0, 0], ["W", "2d", 0.5, 0, 0.5], ["O", "4e", 0.131, 0.1765, 0.4452], ["O", "4e", 0.2504, 0.697, 0.4171], ["O", "4e", 0.3936, 0.0742, 0.2633]], "relaxed_in": "r²SCAN+U (U = 2.4 eV on Ni and 3 eV on W)", "starting_structure": "a calculated one from the Materials Project"}, "ground_state": {"method": "r²SCAN+U", "program": "dft", "energy_above_hull_meV_per_atom": 85, "magnetic_order": "antiferromagnetic"}, "notes_on_the_results": {"notes": ["Every transition is moved up by 0.82 eV, which makes the least direct gap 4.03 eV, as in HSE06. The band gap in HSE06 is 3.96 eV, and without phonons nothing is absorbed between the two.", "The transition across r²SCAN+U's least direct gap is weak: its Kane energy 2|p|²/m is 0.16 eV, as a mean over polarisations. That is summed over the 2 transitions within about 0.03 eV of the lowest. The first transition at that point whose mean Kane energy is 1 eV or more lies 0.65 eV higher.", "The polarisations' onsets lie close together: their spread, from where one reaches 1 per μm to where all do, is 0.03 eV.", "Up to 11 eV, the mean ε₂, smoothed by 0.1 eV, has a peak of 6.4 at 5.0 eV."]}, "run_times": {"this_property": ["HSE06 single point with band energies (40 atoms, 12 k-points, bands at 6 k-points, spin-polarised): 92 s on 16 vCPUs (AMD EPYC).", "r²SCAN+U single point with independent-particle optics (40 atoms, 96 k-points, 314 bands, k·p interpolation between the k-points, spin-polarised): 3.8 min on 16 vCPUs (AMD EPYC).", "r²SCAN+U single point with independent-particle optics (40 atoms, 96 k-points, 1 k-point for the optics, 97 empty bands, spin-polarised): 97 s on 16 vCPUs (AMD EPYC).", "Together these used 1.8 vCPU-hours."]}}